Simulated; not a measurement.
{"formula": "NbCuP2", "space_group": "Pnma", "property": "orbital make-up of the electronic states", "method": {"name": "r²SCAN, with Löwdin's projections of the states", "program": "our DFT code", "known_error": "In our tests on 61 crystals, our DFT code and VASP agreed within 0.05 eV on a centre and 1 point on a share nine times in ten, but another choice of orbitals often changes a share by 10 to 60% of itself, and typically moves a centre by 0.1 eV, or by 0.3 for an early metal's d and 0.7 for a metal's p."}, "notes": ["Our DFT code projects the states on free atoms' orbitals, made orthogonal by Löwdin's method, and our own script averages over energy, so counts and shares are approximate.", "A shell's centre is the mean energy of the middle 80% of its filled states, over all its element's atoms, and its marks are the means around their 10% and 90% points. Its count includes its share of the bonds, so a formally empty shell has one too.", "Energies are from the Fermi level, and states are counted down to −12 eV, or −17 for Nb 4d and P 3p. A shell may have gaps between its marks, so its centre is a mean and needn't be a level. Weight in a distant band can pull a mark far out, and the centre too.", "Densities of states are of both spins, and are converged to about 5%, except beside narrow peaks and in dips. Those at the Fermi level are averaged over about 0.1 eV, so beside a steep edge they take in its tail.", "The rest of the states lies in shells that aren't named, such as most elements' outer s, or in no orbital, as between the atoms. Most metals' empty p shells aren't projected on, so their neighbours' counts and shares take in part of that weight."], "values": {"filled_shells": {"Nb 4d": {"electrons_per_atom": 4.4, "centre_eV": -3.51, "lower_mark_eV": null, "upper_mark_eV": -0.8}, "Cu 3d": {"electrons_per_atom": 9.6, "centre_eV": -3.94, "lower_mark_eV": -5.3, "upper_mark_eV": -2.5}, "P 3p": {"electrons_per_atom": 3.6, "centre_eV": -4.31, "lower_mark_eV": -7.1, "upper_mark_eV": -1.4}}, "states_at_the_fermi_level_per_eV_per_atom": 0.36, "mean_states_per_eV_per_atom_in_ranges_from_the_fermi_level": {"−1.5 to 0 eV": 0.35, "−0.3 to 0 eV": 0.46, "0 to 0.3 eV": 0.28, "0 to 1.5 eV": 0.42}, "shares_at_the_fermi_level_percent": {"Nb 4d": 42, "P 3p": 35, "Cu 3d": 11, "the rest": 12}, "states_at_the_fermi_level_per_eV_per_atom_of_its_element": {"Nb 4d": 0.6, "Cu 3d": 0.16, "P 3p": 0.25}}, "structure": {"cell": {"a": 5.628, "b": 3.369, "c": 12.213}, "sites": [["Nb", "4c", 0.0111, 0.25, 0.1687], ["Cu", "4c", 0.0305, 0.25, 0.4127], ["P", "4c", 0.1498, 0.25, 0.6959], ["P", "4c", 0.1803, 0.25, 0.9665]], "relaxed_in": "r²SCAN", "starting_structure": "a calculated one from the Alexandria database"}, "ground_state": {"method": "r²SCAN", "program": "our DFT code", "energy_above_hull_meV_per_atom": 91, "magnetic_order": "none"}, "notes_on_the_results": {"notes": ["Part of Nb 4d lies far down, among the s bands, which pull its lower mark down to −8.8 eV, so that isn't given as a value.", "Within 1.5 eV of the Fermi level the density of states, per eV and atom and averaged over about 0.1 eV, is highest (0.57) at +0.90 eV. Within 1.5 eV of the Fermi level it is lowest (0.22) at −0.95 eV."]}, "run_times": {"this_property": ["Our DFT code, r²SCAN single point with density of states (16 atoms, 231 k-points, 1,368-point k-mesh for the density of states): 46 s on 16 vCPUs (AMD EPYC)."]}}